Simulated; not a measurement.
{"formula": "Ca2Sn3O8", "space_group": "P6_3mc", "property": "orbital make-up of the electronic states", "method": {"name": "r²SCAN, with Löwdin's projections of the states", "program": "our DFT code", "known_error": "In our tests on 61 crystals, our DFT code and VASP agreed within 0.05 eV on a centre and 1 point on a share nine times in ten, but another choice of orbitals often changes a share by 10 to 60% of itself, and typically moves a centre by 0.1 eV, or by 0.3 for an early metal's d and 0.7 for a metal's p."}, "notes": ["Our DFT code projects the states on free atoms' orbitals, made orthogonal by Löwdin's method, and our own script averages over energy, so counts and shares are approximate.", "A shell's centre is the mean energy of the middle 80% of its filled states, over all its element's atoms, and its marks are the means around their 10% and 90% points. Its count includes its share of the bonds, so a formally empty shell has one too.", "What a shell has below the lowest energy that is counted, as in the 2s bands of N, O and F, is left out, so its count can be short.", "Energies are from the valence-band top, and states are counted down to −12 eV, or −17 for Sn 5s. A shell may have gaps between its marks, so its centre is a mean and needn't be a level. Weight in a distant band can pull a mark far out, and the centre too.", "The shares of the highest filled and the lowest empty state are means over any states that are degenerate with them. Those within 0.3 eV can differ, since a flatter band nearby can outweigh that state.", "The empty d shell of Ca is projected on for the shares, and not for the counts.", "The d shell of Ca is wide enough to take in part of the neighbours' states, so its weight in the filled states can be too high.", "These states are calculated without spin–orbit coupling, which would split Sn 5p.", "The remaining notes are on the crystal's structure and ground state.", "The gap in r²SCAN is typically 20 to 30% too narrow, by our tests."], "caution": "Some of these results are doubtful; see the notes after them.", "values": {"filled_shells": {"Sn 5s": {"electrons_per_atom": 0.7, "centre_eV": -5.84, "lower_mark_eV": -8.3, "upper_mark_eV": -4.8}, "Sn 5p": {"electrons_per_atom": 0.9, "centre_eV": -3.24, "lower_mark_eV": -4.2, "upper_mark_eV": -1.9}, "O 2p": {"electrons_per_atom": 5.1, "centre_eV": -1.77, "lower_mark_eV": -4.6, "upper_mark_eV": -0.3}}, "shares_within_0.3_eV_of_the_valence_band_top_percent": {"O 2p": 97, "Ca 3d": 2, "the rest": 1}, "shares_within_0.3_eV_of_the_conduction_band_bottom_percent": {"Sn 5s": 28, "O 2p": 16, "Ca 3d": 3, "Sn 5p": 1, "the rest": 52}, "shares_of_the_highest_filled_state_percent": {"O 2p": 97, "Ca 3d": 1, "the rest": 1}, "shares_of_the_lowest_empty_state_percent": {"Sn 5s": 28, "O 2p": 13, "Ca 3d": 2, "the rest": 56}}, "structure": {"cell": {"a": 6.391, "c": 10.432}, "sites": [["Ca", "2b", "1/3", "2/3", 0], ["Ca", "2b", "1/3", "2/3", 0.3845], ["Sn", "6c", 0.1643, 0.8357, 0.6693], ["O", "2a", 0, 0, 0.065], ["O", "2b", "1/3", "2/3", 0.7772], ["O", "6c", 0.161, 0.839, 0.2626], ["O", "6c", 0.4765, 0.5235, 0.5597]], "relaxed_in": "r²SCAN", "starting_structure": "a calculated one from the Alexandria database"}, "ground_state": {"method": "r²SCAN", "program": "our DFT code", "energy_above_hull_meV_per_atom": 81, "magnetic_order": "none"}, "notes_on_the_results": {"notes": ["The rest of the states lies in shells that aren't named, such as most elements' outer s, or in no orbital, as between the atoms. At the conduction-band bottom it is so large that the named shells are a poor description. Most metals' empty p shells aren't projected on, so their neighbours' counts and shares take in part of that weight.", "The remaining notes are on the crystal's structure and ground state.", "Another structure of this formula, one from the Materials Project in space group C2/m, lies 65 meV per atom below the crystal."]}, "run_times": {"this_property": ["Our DFT code, r²SCAN single point with density of states, 2 runs (26 atoms, 75 k-points, 600-point k-mesh for the density of states): 46 to 51 s each on 16 vCPUs (AMD EPYC).", "Of these, the runs added for the analysis of the shells (methods run: r²SCAN) used 12 vCPU-minutes.", "Of these, the runs added for the analysis of the band edges (methods run: r²SCAN) used 14 vCPU-minutes.", "A calculation may also rest on runs that weren't added for it."]}}